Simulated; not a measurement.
{"formula": "Cs4CuAuAs2", "space_group": "C2/m", "property": "Mössbauer parameters", "of": {"nucleus": "197Au"}, "method": {"name": "r²SCAN+rVV10", "program": "dft", "known_error": "Those of linear gold(I) were 11 to 38% too small, and those of square-planar gold(III) up to 1.9 mm/s off, most of all where the measured one is near zero."}, "notes": ["Spin–orbit coupling is left out, which can move the gradients at and beside Au. In our tests it moved some heavy elements' by next to nothing, and Bi's in Bi₂Se₃ by over half.", "The line was fitted to shifts from −1.47 to +2.45 mm/s, so one outside that range may be further off."], "caution": "The crystal's structure or ground state is in some doubt; see the notes after the results.", "structure": {"cell": {"a": 7.751, "b": 11.065, "c": 6.418, "beta": 90.99}, "sites": [["Cs", "8j", 0.1533, 0.3305, 0.2522], ["Cu", "2a", 0, 0, 0], ["Au", "2c", 0, 0, 0.5], ["As", "4i", 0.2317, 0, 0.2338]], "relaxed_in": "r²SCAN+rVV10", "starting_structure": "a calculated one from the Open Quantum Materials Database"}, "values": {"sites": {"Au": {"isomer_shift_mm_per_s": null, "quadrupole_splitting_mm_per_s": -5.79, "Vzz_1e21_V_per_m2": -54.6, "asymmetry": 0.07, "Vzz_axis": "towards a neighbouring As"}}}, "ground_state": {"method": "r²SCAN+rVV10", "program": "dft", "energy_above_hull_meV_per_atom": 0, "magnetic_order": "none"}, "notes_on_the_results": {"notes": ["The parameters are for atoms at rest. Velocities are for the γ ray of 77.3 keV. The splitting has the sign of eQVzz, for the ground level's tabulated quadrupole moment Q of +547 mb (Stone, IAEA, INDC(NDS)-0833, 2021).", "At Au the isomer shift comes out as +4.13 mm/s.", "By Löwdin's projections in the DFT code, Au's d orbitals hold 9.66 electrons, and dxy + dx²−y² − (dxz + dyz)/2 − dz² is +0.16, with z along the axis of Vzz. These counts move charge from anions to cations, so they compare only between sites with like neighbours, and to about 0.03 electron. A positive imbalance makes Vzz more positive, but uneven p orbitals, which aren't counted, often outweigh it.", "The isomer shift is against a source in Pt, from the density at the nucleus by a straight line that is fitted to the measured shifts of 12 sites. It misses those by nearly a fifth of their range, so the shift isn't given as a value.", "The remaining notes are on the crystal's structure and ground state.", "At its size, the gap in r²SCAN+rVV10 is typically 20 to 40% too narrow, by our tests, and can be under half the real one."]}, "run_times": {"this_property": ["r²SCAN+rVV10 single point with electric field gradients (8 atoms, 144 k-points): 68 s on 4 vCPUs (Intel Xeon).", "r²SCAN+rVV10 single point (8 atoms, 144 k-points): 74 s on 4 vCPUs (Intel Xeon).", "Together these used 9.5 vCPU-minutes."]}}